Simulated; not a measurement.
{"formula": "Ba3HoPu2O9", "space_group": "P-3m1", "property": "band gap", "method": {"name": "HSE06, without phonons or spin–orbit coupling", "program": "our DFT code", "known_error": "We have no test on such magnets, and in our tests on four magnetic dioxides of actinides HSE06 missed the measured gap by 0.3 eV on average."}, "notes": ["Whether the gap is direct is judged in the zone of the magnetic cell, which is twice as large as the crystal's primitive cell and folds its bands.", "Real 4f levels can lie within the gap, and absorb light below it.", "HSE06 with spin–orbit coupling isn't set up here for magnets.", "Spin–orbit coupling, which is left out, splits a partly filled f shell, and may change this gap markedly.", "The remaining notes are on the crystal's structure and ground state.", "Ho is calculated as trivalent, with its 4f electrons held in the core, so their moment and levels are left out. Its PAW file is pslibrary's, regenerated with an added f projector that was set by agreement with VASP.", "A partly filled 5f shell has several states in r²SCAN, and a calculation can end in one that is up to 0.1 eV per atom above the lowest, with another gap and another ranking of the magnetic orders.", "r²SCAN can give a metal moments that are too large, or that the real one lacks, and can choose the wrong order."], "caution": "Some of these results are doubtful; see the notes after them.", "structure": {"cell": {"a": 6.158, "c": 7.551}, "sites": [["Ba", "1a", 0, 0, 0], ["Ba", "2d", "1/3", "2/3", 0.3425], ["Ho", "1b", 0, 0, 0.5], ["Pu", "2d", "1/3", "2/3", 0.8321], ["O", "3e", 0.5, 0, 0], ["O", "6i", 0.1698, 0.8302, 0.6692]], "relaxed_in": "r²SCAN", "starting_structure": "a calculated one from the Alexandria database"}, "values": {"band_gap_eV": 1.57, "gap_type": "indirect", "least_direct_gap_eV": 1.61, "band_gap_with_spin_orbit_eV": null}, "ground_state": {"method": "r²SCAN", "program": "our DFT code", "energy_above_hull_meV_per_atom": 16, "band_gap_eV": 0.0, "magnetic_order_without_4f_moments": "antiferromagnetic"}, "notes_on_the_results": {"notes": ["HSE06's state is the lower of two that were found with the d or f orbitals filled differently, by 17 meV per atom.", "The structure was relaxed as a metal's, since r²SCAN leaves it no gap.", "The remaining notes are on the crystal's structure and ground state.", "The ground state's moments on plutonium are the spins alone, without the orbital moments that spin–orbit coupling brings. The real moments on plutonium, and their order, may be quite different, or they may vanish.", "The ground state's Fermi level lies less than 0.1 eV above a gap of about 0.7 eV, with 2 electrons between them for every 30 atoms, and less than 0.1 eV below a gap of about 0.7 eV, with 2 holes between them for every 30 atoms. r²SCAN puts the filled 5f levels of plutonium too high and the empty ones too low, which can close a gap. Such salts are usually insulators, so the real crystal may well have a gap."]}, "run_times": {"this_property": ["Our DFT code, HSE06 single point with band energies, 2 runs (30 atoms, 36 k-points, bands at 11 k-points, spin-polarised): 37 min to 4.6 h each on 32 vCPUs.", "Our DFT code, PBEsol+U single point, 2 runs (30 atoms, 9 k-points, spin-polarised): 18 to 32 s each on 4 vCPUs (AMD EPYC).", "Our DFT code, PBEsol+U single point (30 atoms, 9 k-points, spin-polarised): 29 s on 16 vCPUs (AMD EPYC).", "Our DFT code, PBEsol+U search for the lowest filling of the orbitals (30 atoms, 9 k-points, spin-polarised, light settings): 12 min on 4 vCPUs (AMD EPYC).", "Together these used 169 vCPU-hours."]}}